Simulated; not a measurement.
{"formula": "LiCrS2", "space_group": "P-3m1", "property": "electronic permittivity and Born charges", "method": {"name": "HSE06 perturbation theory, with the ions held, on the structure from r²SCAN, in its magnetic order and averaged over that order's domains", "program": "dft", "known_error": "In our tests of HSE06 on 15 magnetic insulators, beside four in which it gave no value or didn't finish, the electronic permittivity was typically 6% from the measured one, and no crystal's mean error was much over 10%, except in two compounds of Eu, whose values were 20 and 51% too high."}, "notes": ["The indices and the reflectance, at normal incidence, hold well below the gap and above the vibrations, and the polarisability is by Clausius and Mossotti's relation. A single permittivity is a mean over directions, and the single index and the reflectance follow from the mean electronic permittivity. The principal indices are listed lowest first, and the birefringence is their spread.", "Tensors have x along a and y in the plane of a and b, and a Born tensor is that of the atom at its site's listed position, with a row for each direction of the field.", "The structure's stability wasn't tested in HSE06.", "The remaining notes are on the crystal's structure and ground state.", "r²SCAN can choose the wrong magnetic order, or give one to a crystal that really has none."], "caution": "Some of these results are doubtful; see the notes after them.", "values": {"electronic_permittivity": 7.01, "refractive_index": 2.65, "principal_refractive_indices": [2.329, 2.795, 2.795], "birefringence": 0.466, "reflectance_below_the_gap": 0.204, "electronic_polarisability_Å3_per_formula_unit": 10.0, "electronic_permittivity_tensor": [[7.81, 0, 0], [0, 7.81, 0], [0, 0, 5.42]], "born_charges_e": [{"site": "Li", "mean": 1.38, "tensor": [[1.09, 0, 0], [0, 1.09, 0], [0, 0, 1.98]]}, {"site": "Cr", "mean": 2.25, "tensor": [[2.93, 0, 0], [0, 2.93, 0], [0, 0, 0.9]]}, {"site": "S", "mean": -1.82, "tensor": [[-2.01, 0, 0], [0, -2.01, 0], [0, 0, -1.44]]}]}, "structure": {"cell": {"a": 3.479, "c": 6.01}, "sites": [["Li", "1a", 0, 0, 0], ["Cr", "1b", 0, 0, 0.5], ["S", "2d", "1/3", "2/3", 0.2762]], "relaxed_in": "r²SCAN", "starting_structure": "a measured one from the Crystallography Open Database"}, "ground_state": {"method": "r²SCAN", "program": "dft", "energy_above_hull_meV_per_atom": 0, "magnetic_order": "antiferromagnetic"}, "notes_on_the_results": {"notes": ["Those differ slightly, which adds to the error of any difference between the runs, and can by itself fail a check.", "The field's first k-mesh was too coarse, so HSE06's response is from a finer one.", "The remaining notes are on the crystal's structure and ground state.", "In its magnetic order, a distortion strains the crystal by up to 0.5% and shifts atoms by up to 0.03 Å, which is averaged out in the structure that is given.", "Without a U, the gap in r²SCAN of a compound with moments on an open d shell can be several times too narrow."]}, "run_times": {"this_property": ["HSE06 single point (16 atoms, 20 k-points, spin-polarised): 19 s on 16 vCPUs (AMD EPYC).", "HSE06 DFPT permittivity and Born charges with their ground state (16 atoms, 20 k-points, spin-polarised): 15 min on 32 vCPUs (AMD EPYC).", "PBEsol+U single point (16 atoms, 48 k-points, spin-polarised): 12 s on 4 vCPUs (AMD EPYC).", "PBEsol+U single point (16 atoms, 144 k-points, spin-polarised): 8 s on 16 vCPUs (AMD EPYC).", "PBEsol+U single point with band energies, 3 runs (16 atoms, 144 k-points, spin-polarised): from 9 s (bands at 24 k-points) to 11 s (bands at 44 k-points) on 16 vCPUs (AMD EPYC), summing to 31 s.", "PBEsol+U DFPT permittivity and Born charges with their ground state (16 atoms, 20 k-points, spin-polarised): 39 s on 16 vCPUs (AMD EPYC).", "PBEsol+U DFPT permittivity and Born charges with their ground state (16 atoms, 72 k-points, further k-points of its own for the field's response, spin-polarised): 53 s on 16 vCPUs (AMD EPYC).", "HSE06 DFPT permittivity and Born charges with their ground state (16 atoms, 64 k-points, further k-points of its own for the field's response, spin-polarised): 9.4 min on 32 vCPUs (AMD EPYC).", "Together these used 14 vCPU-hours."]}}